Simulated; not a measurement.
{"material": "amorphous Hf₀.₈P₀.₂O₁.₈N₀.₂ on monolayer MoS₂", "family": "amorphous insulators on monolayer channels", "design": {"channel": "MoS2", "host": "Hf", "guest": "P", "share": 0.2, "nitrogen": 0.1}, "what": "one periodic stack of amorphous Hf₀.₈P₀.₂O₁.₈N₀.₂ and monolayer MoS₂, with two interfaces", "formula": "Hf30Mo12H8N8O72P8S24", "method": "A stack is periodic, with one perfect trigonal prismatic sheet of 12 formula units between the two faces of a film of the insulator. The film was melted and quenched alone by the learned potential PET-MAD, with every mass set to 25 u, and four hydrogens on each face, which extra anions balance (two H₂O in an oxide). Restraints kept it within 21 Å, the anions apart, and each hydrogen on an anion near its face. That potential, with D3's dispersion, laid the sheet on the film and set the stack's height. Then r²SCAN+rVV10 relaxed its atoms for up to about eight steps at Γ, and r²SCAN at one other k-point lined up the sheet and the film's middle by the potentials at their atoms. The insulator's edges are medians over 6 cells of the glass alone, which PET-MAD quenched and r²SCAN relaxed. They are from PBE0 with 1/ε∞ of exact exchange, in one snapshot of PET-MAD's zero-point and 300 K vibrations. The sheet is cut from the 2H crystal, as r²SCAN+rVV10 relaxes that. Its edges are the free sheet's in HSE06, each moved as spin–orbit coupling moves r²SCAN's. The code is our DFT code, but for the crystal, the spin–orbit shifts and the glass's ε∞, which are VASP's.", "check_against_measurements": {"summary": "This method failed its check, against 20 barriers for holes by photoemission on MoS₂ and WS₂ of one or more layers. A change of insulator was 1.31 eV off (root mean square), where 0.5 was allowed and predicting no change gives 1.28. The values were 1.0 eV off, and the worst, one each of TiO₂ and ZnO, 2.5 eV. Three changes of channel on silica were 0.95 eV off, against 0.57. Six conduction edges by internal photoemission were from 0.4 eV too low to 1.4 eV too high. These figures are from before hydrogen was tethered to the anions in the melt. The channel's gap, which the barrier for electrons subtracts, is unchecked, as are the density, the permittivity and the bonds.", "properties": {}}, "caveats": ["The barriers rest on the dipoles of the film's faces, which the potential and the assumed amount of hydrogen set, and the standard errors leave that out. The potential feels no long-range field, and nothing keeps a film unpolarised. So a stack's barriers are for the film's middle, between faces whose own can differ by 2 eV. An insulator that is grown on a sheet may meet it quite differently, and its screening of the sheet's gap isn't included.", "A stack has a gap if r²SCAN gives it over 0.3 eV at its one k-point. The others are averaged in, and the mean is unsound if they are the majority.", "By our own rule, a cell is partly crystallised if its cations' strongest Bragg peak is over half a perfect crystal's. Glassy ones have 0.15 to 0.4 of it, and some lie between.", "The hybrid's gaps of these glasses can miss those of real films by about 2 eV either way. Silica's is 9.9 eV against a measured 8.9 (Afanas'ev and Stesmans, 2000).", "The quick quench leaves defects in some films, such as molecules of water, or silicon with under four anions."], "against_photoemission": "This very pair wasn't compared. In the check's HfO₂ on multilayer MoS₂, the barrier for holes is 0.19 eV above the median of 2 series of measurements (whose values span 0.2 eV). Nitrogen moves the valence edge, and this design may miss by another amount.", "this_stack": {"electron_barrier_ev": 2.558, "hole_barrier_ev": 1.313, "r2scan_gap_at_one_k_point_ev": 2.127}, "mean_of_all_stacks": {"electron_barrier_ev": 2.247, "hole_barrier_ev": 1.617, "percent_with_a_gap": 81.25}, "partly_crystallised": false, "strongest_bragg_peak_of_the_cations": 0.296, "closest_pair_across_without_hydrogen": {"atoms": "S–O", "angstrom": 3.07}, "hydrogens_on_no_anion": 0, "oxygens_with_two_or_more_hydrogens": 1, "quench_ps": 13.8, "structure_from_learned_potential": {"lattice_angstrom": [[11.0, 0.0, 0.0], [-5.5, 9.526, 0.0], [0.0, 0.0, 25.698]], "sites_fractional": [["Mo", 0.1616, 0.6711, 0.0644], ["S", 0.8277, 0.3387, 0.0049], ["S", 0.8271, 0.3381, 0.1254], ["Mo", 0.3275, 0.0036, 0.0645], ["S", 0.9945, 0.6707, 0.0039], ["S", 0.9964, 0.6729, 0.1245], ["Mo", 0.1615, 0.1711, 0.0648], ["S", 0.8275, 0.8379, 0.0039], ["S", 0.827, 0.8369, 0.1247], ["Mo", 0.3271, 0.5037, 0.0645], ["S", 0.9944, 0.1713, 0.0049], ["S", 0.9945, 0.1711, 0.1252], ["Mo", 0.4925, 0.8362, 0.0644], ["S", 0.1603, 0.5036, 0.0042], ["S", 0.1617, 0.5052, 0.1251], ["Mo", 0.4927, 0.3368, 0.0642], ["S", 0.1616, 0.0048, 0.004], ["S", 0.1608, 0.0039, 0.1251], ["Mo", 0.6595, 0.6705, 0.0641], ["S", 0.3268, 0.3373, 0.0039], ["S", 0.3275, 0.3381, 0.1251], ["Mo", 0.8273, 0.0041, 0.0646], ["S", 0.4928, 0.6701, 0.0037], ["S", 0.4935, 0.6706, 0.1249], ["Mo", 0.66, 0.1714, 0.0647], ["S", 0.3273, 0.8373, 0.0039], ["S", 0.3272, 0.8372, 0.1249], ["Mo", 0.8273, 0.5049, 0.0647], ["S", 0.4939, 0.1705, 0.0041], ["S", 0.4933, 0.1712, 0.1249], ["Mo", 0.9948, 0.8379, 0.0642], ["S", 0.6604, 0.5037, 0.0039], ["S", 0.6581, 0.5041, 0.1243], ["Mo", 0.9946, 0.3382, 0.065], ["S", 0.6602, 0.0042, 0.0045], ["S", 0.6592, 0.0037, 0.1243], ["Hf", 0.9375, 0.9753, 0.7587], ["O", 0.3078, 0.6394, 0.3057], ["N", 0.2246, 0.2836, 0.7968], ["P", 0.7913, 0.6409, 0.7159], ["Hf", 0.243, 0.2139, 0.7177], ["O", 0.9083, 0.6526, 0.3998], ["Hf", 0.576, 0.9286, 0.7168], ["Hf", 0.2528, 0.0555, 0.4692], ["O", 0.7669, 0.4714, 0.3155], ["O", 0.0116, 0.5597, 0.483], ["P", 0.1513, 0.2885, 0.623], ["O", 0.9913, 0.2075, 0.616], ["Hf", 0.4538, 0.2803, 0.6139], ["O", 0.4638, 0.546, 0.3265], ["O", 0.2025, 0.3783, 0.6743], ["O", 0.3519, 0.1022, 0.5545], ["Hf", 0.15, 0.5714, 0.6727], ["O", 0.0027, 0.0646, 0.8286], ["N", 0.167, 0.6008, 0.4045], ["O", 0.7985, 0.8314, 0.357], ["O", 0.0264, 0.1604, 0.3992], ["O", 0.377, 0.1539, 0.2557], ["O", 0.4404, 0.3972, 0.7329], ["O", 0.6615, 0.1946, 0.4315], ["O", 0.3286, 0.2562, 0.4471], ["O", 0.3496, 0.6232, 0.6417], ["O", 0.7281, 0.5135, 0.7514], ["O", 0.4569, 0.4618, 0.6224], ["O", 0.492, 0.7278, 0.7319], ["O", 0.3698, 0.0424, 0.4098], ["O", 0.801, 0.0474, 0.2379], ["O", 0.0212, 0.1489, 0.719], ["O", 0.7099, 0.962, 0.4379], ["O", 0.2078, 0.387, 0.5754], ["O", 0.4461, 0.8006, 0.5597], ["Hf", 0.7253, 0.4226, 0.3939], ["P", 0.4604, 0.6848, 0.3238], ["O", 0.6591, 0.3739, 0.653], ["O", 0.5269, 0.2966, 0.3611], ["O", 0.8879, 0.6363, 0.6743], ["O", 0.3143, 0.4722, 0.4239], ["O", 0.8422, 0.2006, 0.9027], ["O", 0.4378, 0.885, 0.4625], ["O", 0.9276, 0.7217, 0.2881], ["O", 0.8713, 0.7714, 0.7498], ["O", 0.0772, 0.9144, 0.4282], ["O", 0.9797, 0.2742, 0.808], ["P", 0.0827, 0.2288, 0.8291], ["Hf", 0.6488, 0.5442, 0.5092], ["N", 0.4965, 0.7624, 0.3799], ["O", 0.9777, 0.4116, 0.702], ["P", 0.0372, 0.4833, 0.4382], ["O", 0.7765, 0.9567, 0.5562], ["O", 0.4476, 0.9719, 0.754], ["O", 0.4465, 0.9294, 0.6565], ["O", 0.6081, 0.3679, 0.5554], ["Hf", 0.694, 0.2634, 0.5159], ["Hf", 0.4097, 0.597, 0.5702], ["O", 0.8516, 0.62, 0.5484], ["Hf", 0.3759, 0.1065, 0.3279], ["O", 0.273, 0.5617, 0.5107], ["P", 0.0905, 0.1821, 0.3444], ["Hf", 0.7841, 0.1326, 0.6032], ["Hf", 0.8576, 0.1827, 0.4259], ["O", 0.2421, 0.2095, 0.3463], ["O", 0.7655, 0.998, 0.7564], ["O", 0.0067, 0.5441, 0.2817], ["Hf", 0.2356, 0.3479, 0.4924], ["O", 0.437, 0.4541, 0.522], ["Hf", 0.5367, 0.9973, 0.3949], ["O", 0.1158, 0.2798, 0.887], ["O", 0.7401, 0.4408, 0.4723], ["Hf", 0.2899, 0.9428, 0.7074], ["Hf", 0.6726, 0.7491, 0.4208], ["Hf", 0.8541, 0.5119, 0.6103], ["O", 0.7137, 0.8969, 0.6445], ["Hf", 0.9711, 0.7228, 0.4805], ["Hf", 0.8697, 0.2322, 0.7375], ["O", 0.6737, 0.6507, 0.6871], ["O", 0.2108, 0.9159, 0.6276], ["N", 0.61, 0.5354, 0.421], ["O", 0.5482, 0.7185, 0.4857], ["O", 0.8236, 0.5382, 0.2214], ["O", 0.9145, 0.8741, 0.6033], ["O", 0.1374, 0.8746, 0.5206], ["O", 0.827, 0.3275, 0.5787], ["Hf", 0.9812, 0.8293, 0.3597], ["Hf", 0.6134, 0.9341, 0.5094], ["O", 0.7066, 0.247, 0.7612], ["Hf", 0.3871, 0.9359, 0.5866], ["O", 0.1754, 0.9194, 0.322], ["O", 0.0957, 0.314, 0.3204], ["O", 0.9956, 0.0481, 0.3131], ["Hf", 0.4653, 0.5634, 0.6921], ["Hf", 0.3547, 0.6738, 0.4468], ["O", 0.1513, 0.0074, 0.738], ["O", 0.4805, 0.0074, 0.324], ["O", 0.8038, 0.7508, 0.4781], ["Hf", 0.1141, 0.5027, 0.3336], ["O", 0.1897, 0.7338, 0.7128], ["O", 0.5731, 0.788, 0.2853], ["P", 0.7633, 0.8461, 0.5984], ["N", 0.9172, 0.395, 0.3943], ["O", 0.6535, 0.6987, 0.5778], ["O", 0.0571, 0.5836, 0.6111], ["O", 0.8086, 0.163, 0.5022], ["O", 0.7314, 0.1306, 0.6748], ["Hf", 0.1266, 0.0017, 0.582], ["O", 0.1414, 0.1322, 0.5169], ["N", 0.2129, 0.185, 0.6285], ["N", 0.4061, 0.1706, 0.6868], ["Hf", 0.4263, 0.4028, 0.3857], ["P", 0.8797, 0.5684, 0.2783], ["O", 0.0522, 0.3592, 0.4633], ["Hf", 0.7642, 0.9623, 0.3047], ["Hf", 0.5936, 0.3128, 0.7247], ["O", 0.7499, 0.0893, 0.3541], ["N", 0.5886, 0.0765, 0.5593], ["H", 0.771, 0.042, 0.2024], ["H", 0.4027, 0.1656, 0.2197], ["H", 0.8192, 0.4577, 0.2042], ["H", 0.1603, 0.893, 0.2857], ["H", 0.8387, 0.2158, 0.8658], ["H", 0.3086, 0.3699, 0.8118], ["H", 0.7728, 0.1041, 0.909], ["H", 0.0268, 0.2568, 0.9046]]}, "structure_after_r2scan": {"lattice_angstrom": [[11.0, 0.0, 0.0], [-5.5, 9.526, 0.0], [0.0, 0.0, 25.698]], "sites_fractional": [["Mo", 0.1498, 0.7, 0.0624], ["S", 0.8164, 0.3673, 0.0024], ["S", 0.8158, 0.3662, 0.1232], ["Mo", 0.3161, 0.033, 0.0626], ["S", 0.9828, 0.7, 0.0017], ["S", 0.9843, 0.7016, 0.1229], ["Mo", 0.15, 0.1999, 0.063], ["S", 0.8161, 0.867, 0.0019], ["S", 0.8166, 0.8662, 0.1235], ["Mo", 0.3162, 0.5331, 0.0629], ["S", 0.983, 0.1997, 0.0025], ["S", 0.9834, 0.1999, 0.1238], ["Mo", 0.4827, 0.8662, 0.0627], ["S", 0.1493, 0.5326, 0.0019], ["S", 0.1498, 0.5338, 0.1236], ["Mo", 0.4829, 0.367, 0.0627], ["S", 0.15, 0.0339, 0.0017], ["S", 0.1498, 0.0329, 0.1236], ["Mo", 0.6494, 0.7001, 0.0627], ["S", 0.3163, 0.3666, 0.002], ["S", 0.3166, 0.3668, 0.1237], ["Mo", 0.8162, 0.0331, 0.063], ["S", 0.4825, 0.6995, 0.0019], ["S", 0.4829, 0.7, 0.1236], ["Mo", 0.6493, 0.1997, 0.0627], ["S", 0.3164, 0.8667, 0.0018], ["S", 0.316, 0.8663, 0.1234], ["Mo", 0.8163, 0.534, 0.0628], ["S", 0.483, 0.2001, 0.002], ["S", 0.4826, 0.1999, 0.1234], ["Mo", 0.9834, 0.8672, 0.0624], ["S", 0.6496, 0.5336, 0.0019], ["S", 0.6491, 0.5337, 0.1234], ["Mo", 0.9832, 0.3667, 0.063], ["S", 0.6498, 0.0332, 0.002], ["S", 0.6486, 0.0328, 0.1235], ["Hf", 0.9491, 0.9666, 0.7604], ["O", 0.3067, 0.6283, 0.3069], ["N", 0.2313, 0.2827, 0.794], ["P", 0.814, 0.6255, 0.7216], ["Hf", 0.2537, 0.2045, 0.7173], ["O", 0.907, 0.6465, 0.3997], ["Hf", 0.5812, 0.9094, 0.718], ["Hf", 0.2526, 0.0466, 0.4736], ["O", 0.7659, 0.4725, 0.3152], ["O", 0.0196, 0.5558, 0.4827], ["P", 0.1563, 0.276, 0.6233], ["O", 0.9985, 0.1865, 0.6119], ["Hf", 0.4555, 0.2685, 0.613], ["O", 0.4637, 0.5374, 0.3293], ["O", 0.1951, 0.3637, 0.6745], ["O", 0.3454, 0.0857, 0.5543], ["Hf", 0.1583, 0.5579, 0.6717], ["O", 0.0067, 0.0725, 0.8277], ["N", 0.168, 0.5878, 0.4042], ["O", 0.7954, 0.8204, 0.3582], ["O", 0.0275, 0.1501, 0.4015], ["O", 0.3818, 0.1482, 0.2592], ["O", 0.4521, 0.3917, 0.7315], ["O", 0.6623, 0.179, 0.4354], ["O", 0.3288, 0.2458, 0.4493], ["O", 0.3573, 0.6125, 0.6446], ["O", 0.7574, 0.497, 0.7564], ["O", 0.462, 0.4506, 0.623], ["O", 0.4996, 0.7122, 0.7388], ["O", 0.3721, 0.0351, 0.4126], ["O", 0.798, 0.034, 0.2391], ["O", 0.0269, 0.1291, 0.7154], ["O", 0.7093, 0.9506, 0.4411], ["O", 0.2117, 0.3784, 0.5768], ["O", 0.4436, 0.7892, 0.562], ["Hf", 0.7309, 0.4282, 0.3943], ["P", 0.4593, 0.6755, 0.3259], ["O", 0.6692, 0.3656, 0.6495], ["O", 0.5315, 0.2921, 0.3638], ["O", 0.9154, 0.6306, 0.6798], ["O", 0.312, 0.4612, 0.4256], ["O", 0.8477, 0.2412, 0.8936], ["O", 0.4349, 0.873, 0.4652], ["O", 0.9338, 0.7233, 0.289], ["O", 0.8808, 0.7605, 0.7539], ["O", 0.0784, 0.905, 0.4306], ["O", 0.9882, 0.2784, 0.7964], ["P", 0.0871, 0.2362, 0.8236], ["Hf", 0.6476, 0.5334, 0.5113], ["N", 0.4951, 0.7544, 0.3818], ["O", 0.9591, 0.3888, 0.6823], ["P", 0.0368, 0.4731, 0.4382], ["O", 0.7559, 0.9385, 0.5682], ["O", 0.4522, 0.9516, 0.7565], ["O", 0.4504, 0.9185, 0.6588], ["O", 0.5918, 0.3454, 0.5498], ["Hf", 0.6895, 0.2551, 0.5139], ["Hf", 0.409, 0.5849, 0.572], ["O", 0.854, 0.607, 0.5521], ["Hf", 0.3806, 0.1005, 0.3316], ["O", 0.2714, 0.5513, 0.5128], ["P", 0.0909, 0.172, 0.3467], ["Hf", 0.8026, 0.1438, 0.5957], ["Hf", 0.8571, 0.1704, 0.4287], ["O", 0.2426, 0.2008, 0.3485], ["O", 0.7757, 0.9878, 0.7543], ["O", 0.0059, 0.5392, 0.2836], ["Hf", 0.2342, 0.3371, 0.4939], ["O", 0.435, 0.4458, 0.522], ["Hf", 0.535, 0.9845, 0.3976], ["O", 0.1155, 0.2993, 0.88], ["O", 0.7517, 0.4408, 0.4728], ["Hf", 0.299, 0.9294, 0.7105], ["Hf", 0.6729, 0.7412, 0.4231], ["Hf", 0.8799, 0.5103, 0.6141], ["O", 0.6658, 0.8124, 0.6533], ["Hf", 0.9675, 0.7098, 0.4831], ["Hf", 0.8754, 0.2129, 0.7261], ["O", 0.6907, 0.6172, 0.691], ["O", 0.2113, 0.9087, 0.6301], ["N", 0.6092, 0.5269, 0.4237], ["O", 0.5462, 0.7088, 0.4867], ["O", 0.8306, 0.5425, 0.2216], ["O", 0.9032, 0.8598, 0.6095], ["O", 0.1266, 0.8632, 0.5239], ["O", 0.835, 0.3329, 0.5727], ["Hf", 0.9846, 0.8284, 0.362], ["Hf", 0.6106, 0.9233, 0.5126], ["O", 0.7085, 0.2203, 0.7487], ["Hf", 0.3889, 0.9262, 0.5897], ["O", 0.1804, 0.9117, 0.3255], ["O", 0.0927, 0.3012, 0.3218], ["O", 0.9975, 0.0358, 0.3161], ["Hf", 0.4913, 0.5659, 0.6928], ["Hf", 0.352, 0.6624, 0.4495], ["O", 0.1641, 0.0011, 0.742], ["O", 0.4851, 0.0024, 0.3267], ["O", 0.8032, 0.7408, 0.4797], ["Hf", 0.1131, 0.492, 0.3337], ["O", 0.1977, 0.7177, 0.7132], ["O", 0.5709, 0.7781, 0.2871], ["P", 0.7472, 0.8182, 0.6051], ["N", 0.9145, 0.3836, 0.3955], ["O", 0.6519, 0.6787, 0.5747], ["O", 0.0852, 0.593, 0.6087], ["O", 0.8089, 0.1459, 0.5064], ["O", 0.7435, 0.0888, 0.6664], ["Hf", 0.119, 0.9851, 0.5856], ["O", 0.1393, 0.1227, 0.5189], ["N", 0.2229, 0.1771, 0.6291], ["N", 0.4145, 0.1602, 0.6871], ["Hf", 0.4254, 0.3933, 0.3886], ["P", 0.8829, 0.5696, 0.2793], ["O", 0.0493, 0.3486, 0.4648], ["Hf", 0.7626, 0.9502, 0.3064], ["Hf", 0.604, 0.3069, 0.7212], ["O", 0.7512, 0.0751, 0.3567], ["N", 0.5869, 0.071, 0.5602], ["H", 0.8416, 0.0666, 0.2056], ["H", 0.4052, 0.1678, 0.2232], ["H", 0.814, 0.4544, 0.2067], ["H", 0.1654, 0.8845, 0.2893], ["H", 0.8486, 0.2606, 0.8565], ["H", 0.3155, 0.3719, 0.8071], ["H", 0.7841, 0.1417, 0.8966], ["H", 0.026, 0.2855, 0.8942]]}, "definitions": "The barrier for holes is the channel's valence edge less the insulator's, and that for electrons is the insulator's conduction edge less the channel's. By our own rule, the glass's valence edge passes over one filled level for every 20 anions, which in oxides usually puts it 0.2 to 0.7 eV under the highest, and with nitrogen can put it further. Its conduction edge passes over up to as many empty levels that are spread over fewer than ten atoms.", "run_times": ["r²SCAN and HSE06 on the channel in our DFT code, 2 runs (3 to 12 atoms): 8 to 30 s each on 16 vCPUs (AMD EPYC, Intel Xeon).", "melt, quench and vibrations of the glass with PET-MAD, 6 runs (105 atoms): 2,264 to 3,047 s each on 4 vCPUs (AMD EPYC).", "r²SCAN relaxation of the glass in our DFT code, 6 runs (105 atoms): 192 to 1,246 s each on 16 vCPUs (AMD EPYC, Intel Xeon).", "levels of the glass in our DFT code, once with HSE06 and twice with dielectric-dependent PBE0, 6 runs (105 atoms): 442 to 782 s each on 16 vCPUs (AMD EPYC).", "melt and quench of the film with PET-MAD, 16 runs (126 atoms): 1,918 to 2,614 s each on 4 vCPUs (AMD EPYC).", "relaxation of the sheet on the film with PET-MAD and D3, 16 runs (162 atoms): 394 to 1,033 s each on 4 vCPUs (AMD EPYC, Intel Xeon).", "r²SCAN+rVV10 relaxation of the stack in our DFT code, 16 runs (162 atoms): 95 to 273 s each on 16 vCPUs (AMD EPYC)."]}